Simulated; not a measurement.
{"formula": "Cs3AgSe2", "space_group": "R-3c", "property": "refractive index and optical absorption", "method": {"name": "r²SCAN+rVV10 by independent particles, moved to HSE06's gap, without excitons, local fields, phonons or spin–orbit coupling", "program": "dft", "known_error": "In our tests on 54 crystals with direct gaps over 1.2 eV, it missed the refractive index measured below the gap by 3% on average, while Abbe numbers were about a quarter too high, and absorption near the edge was often only half the measured."}, "notes": ["The onsets share the error of HSE06's gap. In our tests on 80 compounds of Cu or Ag, HSE06 missed the measured gap by 0.35 eV on average, and was usually too narrow.", "The remaining notes are on the crystal's structure and ground state.", "r²SCAN+rVV10 puts Cu's and Ag's filled d levels too high, so such a compound's gap is typically 0.6 to 1.1 eV too narrow, and can close."], "structure": {"cell": {"a": 9.68, "c": 19.349}, "sites": [["Cs", "18e", 0.2811, 0, 0.25], ["Ag", "6b", 0, 0, 0], ["Se", "12c", 0, 0, 0.1266]], "relaxed_in": "r²SCAN+rVV10", "starting_structure": "a calculated one, made by putting other elements into a structure from the Materials Project or the Crystallography Open Database and relaxing it with the learned potential PET-OMat"}, "values": {"refractive_index_at_long_wavelengths": 1.95, "electronic_permittivity": 3.8, "refractive_index_at_589_nm": 2.05, "refractive_index_at_589_nm_by_polarisation": {"across c": 1.97, "along c": 2.2}, "birefringence_at_long_wavelengths": 0.179, "birefringence_at_589_nm": 0.224, "abbe_number": 12, "onset_of_direct_absorption_at_1_per_μm_eV": 3.47, "onset_above_band_gap_eV": 0.68, "onset_of_direct_absorption_at_10_per_μm_eV": 3.88, "direct_absorption_at_589_nm_per_μm": 0, "efficiency_of_an_ideal_solar_cell_0.5_μm_thick_by_direct_absorption_percent": 1.5}, "ground_state": {"method": "r²SCAN+rVV10", "program": "dft", "energy_above_hull_meV_per_atom": 0, "magnetic_order": "none"}, "notes_on_the_results": {"notes": ["Every transition is moved up by 0.57 eV, which makes the least direct gap 2.78 eV, as in HSE06. That is also its band gap.", "The transition across r²SCAN+rVV10's least direct gap, at Γ, is forbidden or nearly so: its Kane energy 2|p|²/m is under 0.01 eV. The first transition at that point whose mean Kane energy is 1 eV or more lies 0.66 eV higher.", "Direct absorption that is under 1 per μm, but can still matter in a thick piece, begins at the least direct gap of 2.78 eV.", "Some polarisation reaches 1 per μm at 3.46 eV, and at 3.56 eV all of them do, a spread of 0.10 eV. By axis, it is first reached at 3.46 eV across c and 3.56 eV along c.", "Up to 10 eV, the mean ε₂, smoothed by 0.1 eV, has 5 peaks, of which the lowest in energy and the most prominent are 5.2 at 4.3 eV, 6.7 at 5.2 eV, 2.9 at 7.0 eV and 2.1 at 8.8 eV.", "Sunlight (AM1.5G) offers 3.2 mA/cm² above the band gap of 2.78 eV, of which a film 500 nm thick on a mirror, with no reflection at its front, absorbs 0.7. With only the radiative loss of a perfect absorber with that gap, a film's efficiency would be 1.5%.", "Spin–orbit coupling, which is left out, narrows the band gap by 0.08 eV, and may move the onsets by as much. The Abbe number would be lower, with the edge so near to blue light."]}, "run_times": {"this_property": ["HSE06 single point with band energies (12 atoms, 3×3×3 k-mesh, bands at 3 k-points): 25 s on 16 vCPUs (AMD EPYC).", "r²SCAN+rVV10 single point with independent-particle optics (12 atoms, 50 k-points, 165 bands, k·p interpolation between the k-points): 62 s on 4 vCPUs (Intel Xeon).", "r²SCAN+rVV10 single point with independent-particle optics (12 atoms, 50 k-points, 1 k-point for the optics, 28 empty bands): 34 s on 4 vCPUs (Intel Xeon).", "Together these used 13 vCPU-minutes."]}}